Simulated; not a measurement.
{"formula": "Y2MgPtO6", "space_group": "P2_1/c", "property": "band gap under pressure", "method": {"name": "r²SCAN, from cells of slightly less and more volume with the shape and atoms relaxed, at 0 K", "program": "dft", "known_error": "In our tests of r²SCAN on nine mostly stiff crystals without moments, the gap's dE/d ln V was on average 1.0 eV from the measured one and its dE/dP 7 meV per GPa, though a soft crystal's error per GPa can be many times that."}, "notes": ["The slopes leave out spin–orbit coupling, which can change them.", "The remaining notes are on the crystal's structure and ground state.", "In our tests on compounds of Rh, Ir, Pd, Pt or Au with oxygen or a halogen, the gap in r²SCAN was typically 30 to 50% narrower than HSE06's, which may itself be too wide."], "structure": {"cell": {"a": 5.308, "b": 5.665, "c": 9.271, "beta": 124.46}, "sites": [["Y", "4e", 0.271, 0.0727, 0.7496], ["Mg", "2a", 0, 0, 0], ["Pt", "2d", 0.5, 0, 0.5], ["O", "4e", 0.1326, 0.0463, 0.2525], ["O", "4e", 0.2491, 0.6936, 0.0591], ["O", "4e", 0.3749, 0.1969, 0.06]], "relaxed_in": "r²SCAN", "starting_structure": "a guess, made by putting other elements into another crystal's structure, and relaxing or resizing it with learned potentials"}, "values": {"gap_slope_with_pressure_meV_per_GPa": 16.6, "gap_slope_with_log_volume_eV": -2.96, "least_direct_gap_slope_with_log_volume_eV": -2.96, "hydrostatic_bulk_modulus_GPa": 178}, "ground_state": {"method": "r²SCAN", "program": "dft", "energy_above_hull_meV_per_atom": 20, "band_gap_eV": 2.65, "band_gap_with_spin_orbit_eV": 2.56, "magnetic_order": "none"}, "notes_on_the_results": {"notes": ["With 2% less and more volume (steps of 0.02 in ln V), and the shape and atoms relaxed, the pressure changes by +3.73 and −3.40 GPa, which is a bulk modulus of 178 GPa. Each 1% of volume changes a by 0.38%, b by 0.22% and c by 0.42%, and the angles too.", "The r²SCAN gap changes by +60 meV when squeezed and by −58 meV when stretched, so dE/d ln V is −2.96 eV and dE/dP is 16.6 meV per GPa.", "The gap stays direct, so the least direct gap has nearly the same slope."]}, "run_times": {"this_property": ["r²SCAN relaxation in a fixed cell, 9 runs (20 atoms, 168 k-points): from 13 s (2 steps) to 25 s (5 steps) on 16 vCPUs (AMD EPYC), summing to 2.7 min.", "r²SCAN single point with band energies, 3 runs (20 atoms): from 7 s (48 k-points, bands at 69 k-points) to 9 s (36 k-points, bands at 79 k-points) on 16 vCPUs (AMD EPYC), summing to 24 s.", "Together these used 49 vCPU-minutes."]}}